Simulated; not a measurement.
{"material": "amorphous SiO₂/largely crystalline HfO₂ with an oxide layer of 50% Ce and 50% In", "family": "dipole layers between amorphous silica and largely crystalline hafnia", "design": {"dopant": "Ce", "codopant": "In", "share": 50}, "added_cations_1e14_per_cm2": {"Ce": 3.63, "In": 3.63}, "method": "Learned potentials made this structure. NEP89 quenched the two films, and PET-MAD relaxed them, and then, with every mass set to 25 u, melted the middle of the stack at 5000 K, held it at 3200 K for 4.5 ps, cooled it to 1400 K in 9 ps and then to 100 K, and relaxed it. r²SCAN at 500 eV (PAW, Γ point, dipole correction) then relaxed it for up to 12 steps, towards 0.12 eV/Å. Atoms tagged 0 stayed where the potentials put them, and those tagged 2 moved as one body. The undoped stacks' and crystalline oxides' values were calculated beforehand in the DFT code, with the same PAW files. A threshold shift is the vacuum step of a blank, which is the same stack with a layer of HfO₂, less this stack's.", "check_against_measurements": "This method missed its check: for six elements, differences between mean shifts were 0.32 V off, where 0.25 was allowed and predicting no change gives 0.44. That supports a large change's direction, and not its size. The other quantities are unchecked. No measured shift was compared for Ce. No measured shift was compared for In.", "limits": "There is no silicon channel, gate metal or fixed charge, and the layer was put at the interface by hand. The potentials have no explicit long-range electrostatics. PET-MAD's energies favour large dipoles more than r²SCAN's do, so it probably exaggerates differences between layers. The slab's free faces can set its gap. The melt's height is fixed by an assumed volume for each oxide, which the added thickness mostly repeats.", "note": "This is one small glass. Its step scatters from glass to glass by 0.6 to 1.2 V, depending on the layer, so only the mean of many is a prediction. A state's shares are as the DFT code divides it among the atoms, and another division would give other shares.", "zero_of_the_shifts": "The blank only adds HfO₂ to HfO₂, which should shift nothing, yet its vacuum step lies 0.26 ± 0.05 V from that of the stack with no layer, for an unknown cause. So the zero of these shifts is unsure by about that much, and those from the blank were mostly more negative than the measured ones.", "threshold_shift_of_all_cells_V": {"mean": -0.339, "standard_error": 0.061, "cells": 121, "mean_from_the_stack_with_no_layer": -0.083}, "r2SCAN": {"vacuum_step_hafnia_less_silica_eV": 0.045, "slab_gap_eV": 0.263, "highest_filled_state_shares": {"O": 0.95, "Si": 0.0, "Hf": 0.05, "Ce": 0.0, "In": 0.0}, "lowest_empty_state_shares": {"O": 0.04, "Si": 0.0, "Hf": 0.0, "Ce": 0.96, "In": 0.0}, "threshold_shift_V": -1.867, "largest_force_left_eV_per_angstrom": 0.06, "dopants": {"Ce": {"effective_coordination_number": 3.94, "oxygen_bond_angstrom": 2.174, "share_of_its_oxygens_on_Si": 0.89, "share_of_its_oxygens_on_Hf": 0.06}, "In": {"effective_coordination_number": 5.14, "oxygen_bond_angstrom": 2.113, "share_of_its_oxygens_on_Si": 0.5, "share_of_its_oxygens_on_Hf": 0.39}}, "Si_O_Si_bridges": 37, "oxygens_on_one_Si": 22, "O_O_bonds": 0}, "structure_from_the_learned_potentials": {"cell_angstrom": [10.5, 10.5, 29.0], "elements": "O O Si O O O O O O Si Si Si Si O O Si O Si O O O Si Si O O Si O O Si O O O O Si O Si Si O O Si O O O O O O O O Si O O O Si O O O O Si Si Si Si O Si Si O O O O O Si O O Hf O O Hf O Hf Hf O O O Hf Hf O O Hf O Hf O Hf O O O Hf O Hf O O O O O Hf O O O O O O O O O O O O O O O O Hf O O Hf Hf O O O Hf O O Hf Hf O O O Hf O O Hf Hf O Hf Hf Hf Ce Ce O O In O O O O O O O In Ce Ce O In O O In O O", "tags": "1100100101001000111011101110101010011110011010010110010101100001001110102121212121212111222222121111122122221112111121111112112222112222122121221111111111111111111111", "positions_angstrom": [[0.08, 4.483, 11.639], [4.26, 8.279, 9.721], [0.344, 5.976, 6.041], [9.718, 9.804, 5.23], [3.5, 6.355, 11.899], [4.152, 6.838, 7.728], [7.251, 0.693, 5.114], [8.578, 4.414, 15.043], [0.529, 8.757, 7.348], [7.595, 2.372, 11.533], [0.458, 9.596, 8.721], [3.5, 6.407, 6.301], [7.243, 5.154, 10.39], [6.832, 5.11, 6.591], [0.654, 3.058, 7.773], [5.507, 4.121, 6.46], [7.042, 10.306, 9.574], [8.408, 10.268, 10.467], [7.783, 5.644, 8.939], [6.113, 8.684, 7.734], [3.02, 4.786, 9.198], [3.871, 3.415, 8.949], [5.448, 0.716, 12.972], [4.323, 5.068, 5.844], [8.701, 8.889, 14.738], [9.946, 7.774, 14.74], [9.9, 1.328, 15.601], [5.189, 3.599, 7.968], [1.295, 2.025, 8.795], [5.562, 2.706, 5.588], [7.983, 5.946, 11.584], [8.28, 10.356, 7.317], [2.881, 2.186, 8.473], [6.818, 10.139, 8.001], [4.544, 0.043, 5.198], [3.812, 2.746, 11.881], [8.123, 4.281, 16.579], [4.36, 2.831, 10.38], [9.587, 9.593, 9.608], [5.759, 1.071, 5.751], [3.595, 9.379, 7.348], [5.646, 5.517, 10.651], [1.607, 0.696, 14.243], [9.48, 6.137, 6.971], [2.337, 3.242, 12.21], [8.721, 3.647, 7.321], [3.735, 7.748, 5.339], [1.481, 8.672, 9.644], [0.486, 8.895, 5.714], [0.916, 2.261, 10.349], [8.116, 9.256, 11.708], [1.92, 6.02, 6.519], [4.563, 8.34, 8.152], [5.815, 6.149, 13.314], [1.916, 9.595, 5.27], [7.41, 3.525, 10.398], [0.292, 7.362, 5.145], [4.891, 5.552, 12.117], [0.789, 3.055, 11.771], [8.717, 0.44, 5.846], [3.476, 9.358, 5.72], [0.119, 4.393, 5.562], [10.071, 3.192, 6.557], [0.495, 1.861, 14.532], [9.642, 1.796, 5.844], [0.574, 0.648, 8.344], [0.825, 8.358, 14.096], [3.932, 1.202, 12.439], [0.011, 2.264, 12.99], [8.234, 5.179, 7.458], [8.707, 1.298, 10.97], [5.866, 0.78, 7.347], [6.722, 5.965, 22.359], [6.646, 5.683, 20.224], [4.974, 7.078, 22.068], [6.52, 6.691, 18.416], [6.721, 4.592, 23.831], [5.093, 4.114, 19.804], [1.475, 3.301, 23.459], [6.662, 0.414, 20.119], [3.224, 4.592, 23.83], [7.088, 5.557, 16.75], [8.474, 8.551, 23.455], [3.157, 1.637, 18.678], [1.476, 9.806, 21.873], [10.189, 0.538, 20.245], [8.65, 4.556, 19.75], [3.586, 9.354, 15.288], [3.222, 5.965, 22.357], [3.223, 9.842, 23.831], [10.224, 0.718, 22.355], [10.223, 4.594, 23.832], [3.224, 2.151, 23.886], [6.724, 7.401, 23.884], [1.507, 9.48, 19.788], [1.475, 4.556, 21.875], [10.122, 7.365, 18.166], [10.475, 5.754, 20.093], [4.864, 5.472, 18.366], [6.352, 1.376, 11.817], [2.118, 5.323, 17.81], [8.472, 4.556, 21.876], [8.474, 3.301, 23.459], [10.16, 8.533, 19.916], [10.224, 2.153, 23.883], [3.223, 7.4, 23.882], [4.974, 1.83, 22.069], [10.224, 7.404, 23.883], [7.041, 3.294, 19.637], [7.749, 3.203, 12.914], [10.212, 7.102, 16.171], [8.472, 9.806, 21.871], [8.644, 0.864, 18.229], [10.262, 3.212, 20.019], [4.439, 0.092, 18.158], [3.187, 0.414, 20.304], [8.473, 7.08, 22.068], [1.572, 8.007, 18.258], [6.87, 8.417, 19.635], [10.359, 1.803, 18.618], [4.937, 7.977, 18.099], [4.894, 2.669, 18.415], [2.52, 3.745, 16.382], [6.723, 0.715, 22.359], [5.537, 9.624, 13.157], [3.094, 5.768, 20.254], [10.223, 9.844, 23.825], [1.475, 8.551, 23.455], [4.973, 9.803, 21.874], [1.475, 1.832, 22.068], [8.471, 9.736, 19.664], [1.541, 4.407, 19.714], [4.974, 4.554, 21.873], [6.724, 2.151, 23.885], [6.724, 9.842, 23.83], [4.974, 8.549, 23.458], [3.295, 8.406, 20.043], [8.473, 1.832, 22.068], [3.223, 0.715, 22.359], [3.274, 6.91, 18.598], [1.473, 7.081, 22.067], [5.038, 9.468, 19.684], [10.223, 5.966, 22.359], [4.974, 3.3, 23.457], [7.297, 7.917, 13.0], [2.692, 6.816, 9.943], [4.183, 4.365, 15.451], [8.872, 8.884, 17.762], [6.7, 1.709, 18.248], [1.38, 0.423, 18.362], [3.178, 3.195, 20.089], [1.523, 2.956, 18.122], [3.265, 1.908, 16.542], [4.726, 3.938, 12.612], [9.142, 3.816, 17.77], [7.023, 3.023, 16.482], [9.145, 4.8, 13.058], [2.554, 9.47, 13.663], [6.014, 3.871, 14.708], [6.623, 0.202, 16.712], [8.562, 10.358, 16.202], [8.525, 6.261, 18.652], [9.223, 6.796, 13.652], [4.698, 0.407, 16.061], [5.562, 1.549, 14.381], [1.131, 3.26, 15.111]]}, "structure_after_r2SCAN": {"cell_angstrom": [10.5, 10.5, 29.0], "elements": "O O Si O O O O O O Si Si Si Si O O Si O Si O O O Si Si O O Si O O Si O O O O Si O Si Si O O Si O O O O O O O O Si O O O Si O O O O Si Si Si Si O Si Si O O O O O Si O O Hf O O Hf O Hf Hf O O O Hf Hf O O Hf O Hf O Hf O O O Hf O Hf O O O O O Hf O O O O O O O O O O O O O O O O Hf O O Hf Hf O O O Hf O O Hf Hf O O O Hf O O Hf Hf O Hf Hf Hf Ce Ce O O In O O O O O O O In Ce Ce O In O O In O O", "tags": "1100100101001000111011101110101010011110011010010110010101100001001110102121212121212111222222121111122122221112111121111112112222112222122121221111111111111111111111", "positions_angstrom": [[0.439, 4.614, 11.525], [4.253, 8.27, 9.726], [0.344, 5.976, 6.041], [9.718, 9.804, 5.23], [3.688, 6.352, 11.907], [4.152, 6.838, 7.728], [7.251, 0.693, 5.114], [9.14, 4.474, 14.934], [0.529, 8.757, 7.348], [7.854, 2.46, 11.464], [0.458, 9.596, 8.721], [3.5, 6.407, 6.301], [7.427, 5.242, 10.398], [6.832, 5.11, 6.591], [0.654, 3.058, 7.773], [5.507, 4.121, 6.46], [7.075, 10.326, 9.575], [8.47, 10.314, 10.428], [7.856, 5.73, 8.919], [6.113, 8.684, 7.734], [3.092, 4.772, 9.286], [3.923, 3.396, 8.98], [5.792, 0.809, 12.967], [4.323, 5.068, 5.844], [9.117, 8.976, 14.708], [10.374, 7.866, 14.672], [10.402, 1.523, 15.63], [5.189, 3.599, 7.968], [1.328, 2.025, 8.782], [5.562, 2.706, 5.588], [8.233, 6.02, 11.564], [8.28, 10.356, 7.317], [2.917, 2.196, 8.473], [6.818, 10.139, 8.001], [4.544, 0.043, 5.198], [4.108, 2.796, 11.888], [8.695, 4.435, 16.476], [4.546, 2.803, 10.35], [9.582, 9.543, 9.565], [5.759, 1.071, 5.751], [3.595, 9.379, 7.348], [5.848, 5.601, 10.675], [1.984, 0.874, 14.158], [9.48, 6.137, 6.971], [2.622, 3.282, 12.141], [8.721, 3.647, 7.321], [3.735, 7.748, 5.339], [1.501, 8.67, 9.633], [0.486, 8.895, 5.714], [1.045, 2.273, 10.352], [8.261, 9.366, 11.729], [1.92, 6.02, 6.519], [4.563, 8.34, 8.152], [6.068, 6.274, 13.28], [1.916, 9.595, 5.27], [7.627, 3.618, 10.349], [0.292, 7.362, 5.145], [5.115, 5.615, 12.139], [1.073, 3.152, 11.722], [8.717, 0.44, 5.846], [3.476, 9.358, 5.72], [0.119, 4.393, 5.562], [10.071, 3.192, 6.557], [0.926, 2.068, 14.51], [9.642, 1.796, 5.844], [0.574, 0.648, 8.344], [1.197, 8.473, 13.934], [4.251, 1.272, 12.502], [0.313, 2.46, 13.006], [8.234, 5.179, 7.458], [8.893, 1.34, 10.846], [5.866, 0.78, 7.347], [7.363, 6.179, 22.277], [7.271, 5.892, 20.13], [5.614, 7.293, 21.986], [7.149, 6.889, 18.323], [7.361, 4.806, 23.749], [5.705, 4.339, 19.73], [2.115, 3.516, 23.377], [7.292, 0.603, 20.042], [3.865, 4.807, 23.748], [7.681, 5.728, 16.616], [9.114, 8.766, 23.372], [3.772, 1.853, 18.63], [2.116, 10.021, 21.79], [10.833, 0.73, 20.156], [9.26, 4.746, 19.666], [4.003, 9.554, 15.298], [3.862, 6.179, 22.274], [3.863, 10.056, 23.749], [10.864, 0.933, 22.273], [10.864, 4.809, 23.749], [3.864, 2.366, 23.803], [7.364, 7.616, 23.802], [2.139, 9.684, 19.708], [2.115, 4.77, 21.793], [10.777, 7.506, 18.129], [11.115, 5.981, 19.952], [5.497, 5.674, 18.266], [6.605, 1.476, 11.758], [2.71, 5.535, 17.723], [9.112, 4.771, 21.794], [9.114, 3.515, 23.376], [10.796, 8.71, 19.84], [10.864, 2.367, 23.801], [3.863, 7.615, 23.799], [5.614, 2.044, 21.986], [10.864, 7.618, 23.8], [7.66, 3.504, 19.537], [8.085, 3.287, 12.83], [10.747, 7.22, 16.081], [9.112, 10.02, 21.789], [9.244, 1.029, 18.174], [10.872, 3.421, 19.92], [5.061, 0.297, 18.119], [3.803, 0.614, 20.222], [9.113, 7.295, 21.985], [2.202, 8.216, 18.163], [7.504, 8.607, 19.55], [10.966, 1.983, 18.54], [5.57, 8.186, 18.005], [5.518, 2.864, 18.362], [3.032, 3.934, 16.324], [7.363, 0.93, 22.276], [5.884, 9.716, 13.164], [3.743, 5.964, 20.158], [10.863, 10.059, 23.742], [2.115, 8.766, 23.373], [5.613, 10.017, 21.792], [2.115, 2.047, 21.986], [9.112, 9.907, 19.616], [2.163, 4.614, 19.646], [5.615, 4.768, 21.791], [7.364, 2.366, 23.802], [7.364, 10.057, 23.748], [5.614, 8.763, 23.375], [3.925, 8.6, 19.954], [9.113, 2.046, 21.985], [3.863, 0.93, 22.277], [3.902, 7.117, 18.509], [2.113, 7.296, 21.984], [5.672, 9.651, 19.634], [10.863, 6.181, 22.277], [5.615, 3.514, 23.375], [7.625, 7.992, 13.092], [2.703, 6.807, 10.029], [4.67, 4.624, 15.373], [9.517, 9.038, 17.699], [7.3, 1.863, 18.205], [2.007, 0.625, 18.271], [3.795, 3.402, 20.009], [2.127, 3.157, 18.056], [3.876, 2.141, 16.456], [5.013, 3.995, 12.6], [9.724, 3.992, 17.656], [7.56, 3.193, 16.415], [9.497, 4.894, 12.956], [2.955, 9.634, 13.672], [6.462, 3.95, 14.722], [7.199, 0.38, 16.606], [9.14, 10.482, 16.195], [9.134, 6.43, 18.539], [9.589, 6.903, 13.59], [5.236, 0.527, 16.054], [5.999, 1.66, 14.338], [1.647, 3.431, 15.043]]}, "run_times": ["melt and quench of 2 cells with the learned potential PET-MAD, 64 runs (166 atoms): 2,064 to 6,425 s each on 4 vCPUs (AMD EPYC, Intel Xeon).", "r²SCAN relaxation, 127 runs (166 atoms): 439 to 4,465 s each on 16 vCPUs (AMD EPYC, Intel Xeon).", "HSE06 single point, 4 runs (166 atoms): 802 to 1,595 s each on 16 vCPUs (AMD EPYC, Intel Xeon).", "r²SCAN relaxation, with no result as it passed its time limit: 21,604 s on 16 vCPUs (AMD EPYC)."]}